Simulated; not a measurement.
{"formula": "Cs3RbCl4", "space_group": "Cmmm", "property": "Bader charges", "method": {"name": "r²SCAN+rVV10, with Bader's analysis of the density", "program": "our DFT code", "known_error": "In our tests on over 100 crystals, our DFT code's and VASP's mean charges of an element differed by 0.01 e in the median, and by about 0.3 e at most, in perchlorates, where our DFT code's match a calculation with all the electrons."}, "notes": ["A Bader charge is not an oxidation state: in a salt it's usually smaller, and in an alloy it also counts how the atoms share the space.", "Our own script averages the atoms' charges, and gives any maximum of the density on a bond between two like atoms of a non-metal or metalloid to those atoms.", "The remaining notes are on the crystal's structure and ground state.", "The gap of a halide in r²SCAN+rVV10 is typically 25 to 35% too narrow, by our tests."], "values": {"mean_charges_e": {"Cs": 0.85, "Rb": 0.86, "Cl": -0.85}, "mean_basin_volumes_Å3": {"Cs": 39.6, "Rb": 30.0, "Cl": 39.8}}, "structure": {"cell": {"a": 9.681, "b": 13.668, "c": 4.825}, "sites": [["Cs", "2a", 0, 0, 0], ["Cs", "4f", 0.25, 0.25, 0.5], ["Rb", "2b", 0.5, 0, 0], ["Cl", "4h", 0.2608, 0, 0.5], ["Cl", "4i", 0, 0.2558, 0]], "relaxed_in": "r²SCAN+rVV10", "starting_structure": "a calculated one from the Alexandria database"}, "ground_state": {"method": "r²SCAN+rVV10", "program": "our DFT code", "energy_above_hull_meV_per_atom": 36, "magnetic_order": "none"}, "notes_on_the_results": {"notes": ["The basins leave out 4% of the cell, where the density is under 0.001 electrons per bohr³."]}, "run_times": {"this_property": ["Our DFT code, r²SCAN+rVV10 single point with Bader charges (8 atoms, 120 k-points): 8 s on 4 vCPUs (AMD EPYC)."]}}